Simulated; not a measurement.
{"formula": "LaCeTi2O6", "space_group": "Pmn2_1", "property": "effective masses", "method": {"name": "r²SCAN+U without spin–orbit coupling or phonons, as the bare bands' conductivity masses, averaged over each edge's carriers at 300 K", "program": "The DFT code and BoltzTraP2 26.3.1"}, "notes": ["A carrier's mass is the harmonic mean over directions.", "The distance to the next band is the least at one k-point, among the states within 0.1 eV of the edge.", "A density-of-states mass is that of one band with both spins which would hold as many carriers.", "The moments are held in their order, which a real crystal may have lost at 300 K. Another order, even of nearly the same energy, can halve or double a heavy mass.", "These masses can depend strongly on the U, and with the same U two codes differed by a quarter in one of our tests. Real carriers in such a crystal may hop as small polarons, which are left out.", "The remaining notes are on the crystal's structure and ground state.", "In our tests on oxides, the gap in r²SCAN with a U missed measured ones by 0.5 eV on average, and was about as often too wide as too narrow.", "r²SCAN+U can choose the wrong magnetic order, or give one to a crystal that really has none."], "caution": "Some of these results are doubtful; see the notes after them.", "structure": {"cell": {"a": 7.87, "b": 5.699, "c": 5.596}, "sites": [["La", "2a", 0, 0.197, 0], ["Ce", "2a", 0, 0.6964, 0.4776], ["Ti", "4b", 0.2501, 0.7495, 0.9884], ["O", "2a", 0, 0.2641, 0.5763], ["O", "2a", 0, 0.7637, 0.8963], ["O", "4b", 0.2049, 0.949, 0.2831], ["O", "4b", 0.2067, 0.4515, 0.1962]], "relaxed_in": "r²SCAN+U (U = 1 eV on Ce and 1.4 eV on Ti)", "starting_structure": "a guess, made by putting other elements into another crystal's structure, and relaxing or resizing it with learned potentials"}, "values": {"electron_mass_mₑ": 1.9, "electron_masses_by_direction_mₑ": {"along c": 1.5, "along b": 1.8, "along a": 2.9}, "electron_density_of_states_mass_mₑ": 1.2, "effective_density_of_conduction_states_at_300_K_per_cm3": 3.4e+19, "conduction_bottom_at": "Γ", "distance_to_the_next_conduction_band_of_its_spin_eV": 0.22, "distance_to_the_conduction_bottom_of_the_other_spin_eV": 0.43, "hole_mass_mₑ": 6.1, "hole_masses_by_direction_mₑ": {"along a": 3.6, "along c": 8.6, "along b": 11}, "hole_density_of_states_mass_mₑ": 6.0, "effective_density_of_valence_states_at_300_K_per_cm3": 3.7e+20, "valence_top_at": "Γ", "distance_to_the_next_valence_band_of_its_spin_eV": 0.0, "distance_to_the_valence_top_of_the_other_spin_eV": "over 3"}, "ground_state": {"method": "r²SCAN+U", "program": "dft", "energy_above_hull_meV_per_atom": 1, "magnetic_order": "ferromagnetic"}, "notes_on_the_results": {"notes": ["Holes, whose edge lies at Γ: 3.60 mₑ along a, 8.57 along c and 10.7 along b, with a harmonic mean of 6.15. Their density-of-states mass, that of one band with both spins which would hold as many carriers as all their valleys do, is 5.99 mₑ. At the edge's own wavevector, the next band of its spin lies 0.47 eV lower. Among the states within 0.1 eV of the edge, that vertical distance falls to zero. The other spin's edge lies about 3.30 eV lower.", "The gap of these bands, 0.79 eV, is well under HSE06's, 1.60, but HSE06 can overstate the gaps of such compounds, so either may be the nearer.", "The conduction band may be cerium's 4f, which r²SCAN misplaces."], "on_the_method": {"known_error": "We have no test on magnets or on bands as narrow as its holes', whose masses depend strongly on the functional and the U, and whose real carriers often hop as small polarons."}}, "run_times": {"this_property": ["r²SCAN+U single point with band energies, 5 runs (20 atoms, 160 k-points, spin-polarised): from 89 s (bands at 269 k-points) to 5.2 min (bands at 320 k-points) on 16 vCPUs, summing to 14 min.", "BoltzTraP2, band interpolation and Boltzmann transport (20 atoms, 11 bands, 538 irreducible k-points): 6 s on 4 vCPUs (Intel Xeon).", "Together these used 3.7 vCPU-hours."]}}